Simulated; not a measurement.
{"formula": "FeRh2", "space_group": "I4_1/amd", "property": "plasma frequency and Fermi velocity", "method": {"name": "r²SCAN", "program": "The DFT code and BoltzTraP2 26.3.1", "known_error": "In our tests on 28 metals, its plasma frequencies missed the measured ones by 13% in the median and were mostly too high, most of all in the magnets Fe and FeSn, at 1.7 and 2.6 times the measured."}, "notes": ["BoltzTraP2 interpolated the bands from 4360 irreducible k-points. The sums over the Fermi surface are at 300 K, without spin–orbit coupling. The plasma frequency is Drude's, unscreened. All electrons are taken to have one mean free path λ, which isn't calculated. Correlations that make electrons heavier are left out.", "These are the figures of the magnetic order that is given, and can change much with that order.", "The remaining notes are on the crystal's structure and ground state.", "r²SCAN puts the magnetic metals Cr, Fe and Co too low in energy beside many of their compounds, so one that has been made can seem unstable, most of all where that element is among its competing phases.", "r²SCAN can give a metal moments that are too large, or that the real one lacks, and can choose the wrong order."], "structure": {"origin_choice": 2, "cell": {"a": 3.735, "c": 23.037}, "sites": [["Fe", "8e", 0, 0.25, 0.2936], ["Rh", "8e", 0, 0.25, 0.1254], ["Rh", "8e", 0, 0.25, 0.7917]], "relaxed_in": "r²SCAN", "starting_structure": "a calculated one from the Alexandria database"}, "values": {"plasma_frequency_eV": 3.95, "rms_fermi_velocity_1e5_m_per_s": 3.07, "resistivity_times_mean_free_path_1e-16_ohm_m2": 10.7, "lowest_plasma_frequency_eV": 2.64, "highest_plasma_frequency_eV": 4.46, "resistivity_times_mean_free_path_along_best_axis_1e-16_ohm_m2": 8.51, "resistivity_times_mean_free_path_along_worst_axis_1e-16_ohm_m2": 21.7}, "ground_state": {"method": "r²SCAN", "program": "dft", "energy_above_hull_meV_per_atom": 62, "magnetic_order": "antiferromagnetic"}, "notes_on_the_results": {"notes": ["The plasma frequency is 4.46 eV in the ab plane and 2.64 along c, with a root mean square of 3.95. On their own k-mesh, these sums have 0.85 states per eV and atom at the Fermi level.", "The resistivity times λ is 8.51 × 10⁻¹⁶ Ω m² in the ab plane and 21.7 along c, with a harmonic mean of 10.7."]}, "run_times": {"this_property": ["r²SCAN single point with band energies, 23 runs (12 atoms, 675 k-points, spin-polarised): from 33 s (bands at 397 k-points) to 1.7 min (bands at 408 k-points) on 16 vCPUs (Intel Xeon), summing to 24 min.", "BoltzTraP2, band interpolation and Boltzmann transport, 4 runs (12 atoms, 26 bands): from 9 s (242 irreducible k-points) to 26 s (1,630 irreducible k-points) on 4 vCPUs (AMD EPYC), summing to 56 s.", "BoltzTraP2, band interpolation and Boltzmann transport (12 atoms, 26 bands, 4,360 irreducible k-points): 83 s on 32 vCPUs (AMD EPYC).", "Together these used 7.2 vCPU-hours."]}}